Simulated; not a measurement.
{"formula": "Ca6VO8", "space_group": "I4/mmm", "property": "magnetic ordering temperature, exchange couplings and magnons", "method": {"name": "r²SCAN+U (U = 1 eV on V) fit to collinear orders' energies, with a classical Monte Carlo", "program": "The DFT code and UppASD 6.0.2", "known_error": "On oxides and fluorides with a U it was mostly too low, and came within a quarter of the measured ordering temperature for 7 of 9 in our first test but only 1 of 11 in a second, where it gave 0.1 to 2 times the measured one, and it was far too high for a ferromagnetic iodide."}, "notes": ["These values belong to the calculated collinear order, which may well not be the real one, and another order would have others.", "The couplings are from the energies of collinear orders, with the relaxed crystal held. 12 runs were made, in cells of up to 45 atoms. The k-meshes have 48 to 72 points.", "The model leaves out anisotropy, which can hold a collinear order against a small gain.", "The Curie–Weiss temperature is much rougher than an ordering temperature, and can have the wrong sign where couplings compete.", "A coupling's neighbours are the number of such pairs that an atom of its first site has, on average.", "With the same couplings, quantum spins S would have mean-field and Curie–Weiss temperatures (S + 1)/S times as large as these classical ones.", "With a U the couplings and magnons may still be too strong. Classical spins order too low, which can hide that in the temperature.", "The remaining notes are on the crystal's structure and ground state.", "r²SCAN+U can choose the wrong magnetic order, or give one to a crystal that really has none.", "A U can give moments to a compound with one d electron that really has none, as it does the metal SrVO₃, and VO₂, whose ions really pair.", "With a U, an order of the d orbitals can distort a crystal far more than it really does."], "caution": "Some of these results are doubtful; see the notes after them.", "values": {"curie_temperature_K": null, "mean_field_temperature_K": null, "curie_weiss_temperature_K": 0.2, "model_keeps_the_order": false, "magnon_bandwidth_meV": null, "mean_spins_with_what_they_induce_μB": {"V": 1.0}, "chief_couplings": [{"pair": "V–V", "distance_Å": 6.64, "neighbours": 2, "J_meV": -0.02}, {"pair": "V–V", "distance_Å": 6.64, "neighbours": 2, "J_meV": -0.01}, {"pair": "V–V", "distance_Å": 6.64, "neighbours": 8, "J_meV": 0.01}, {"pair": "V–V", "distance_Å": 9.38, "neighbours": 4, "J_meV": 0.0}]}, "structure": {"cell": {"a": 6.633, "c": 9.419}, "sites": [["Ca", "4c", 0, 0.5, 0], ["Ca", "8f", 0.25, 0.25, 0.25], ["V", "2a", 0, 0, 0], ["O", "4d", 0, 0.5, 0.25], ["O", "4e", 0, 0, 0.2148], ["O", "8h", 0.2104, 0.2104, 0]], "relaxed_in": "r²SCAN+U (U = 1 eV on V)", "starting_structure": "a calculated one from the Alexandria database"}, "ground_state": {"method": "r²SCAN+U", "program": "dft", "energy_above_hull_meV_per_atom": 27, "magnetic_order": "ferromagnetic", "kind_of_order_is_decided_in_this_method": false}, "notes_on_the_results": {"notes": ["They are fitted to E = −Σ J e·e over pairs of unit vectors, so a positive J favours parallel spins. There are 4 couplings, out to 9.4 Å, which take in those of longer bonds. The fit misses the energies by 0.00 meV per spin, where those energies span 0.12 meV per spin. Its orbitals' filling has less symmetry than its atoms, so pairs that only the atoms' symmetry relates have couplings of their own, and the spins' order is given its best orientation to the orbitals. The model keeps that filling at every temperature.", "All of one atom's couplings add up to: V +0.05 meV.", "Cooled in UppASD, the model ends in a spiral or canted state, 0.01 meV per spin below this order. That gain is 25.6% of the cooled state's energy. In that state the V–V pairs at 6.64 Å that are parallel in this order have a mean cosine of −0.33.", "In a classical Monte Carlo (UppASD) the cooled state orders at 0.10 K, against 0.27 K in mean field. Since that state isn't the collinear order that was calculated, neither of its temperatures is given as a value. In one direction its order has next to no stiffness, since its layers or chains are hardly coupled or since couplings cancel, and a lone layer or chain of such spins never quite orders. So the Monte Carlo's figure is only an estimate: the temperature at which the order spreads across the finite sample that was simulated, or across one of its layers. Whether and where the real crystal orders would depend on its anisotropy and on quantum fluctuations, which are left out.", "The remaining notes are on the crystal's structure and ground state.", "The crystal's structure is within 0.1 Å of space group Fm-3m.", "The crystal's relaxation began in space group Fm-3m with 15 atoms in the primitive cell, and didn't keep that symmetry.", "The magnetic order is undecided, since the lowest states are too close to rank with confidence.", "The gap depends on the order: in r²SCAN+U and on the same k-points, another state, with opposed spins and no net moment, has a gap that is 0.16 eV wider."]}, "run_times": {"this_property": ["r²SCAN+U single point, 12 runs (spin-polarised): from 15 s (30 atoms, 72 k-points) to 73 s (45 atoms, 48 k-points) on 16 vCPUs (Intel Xeon), summing to 8.4 min.", "UppASD, classical Heisenberg Monte Carlo temperature scan with the model's ground state (1 spin and 8 couplings per cell, supercells of some thousands of spins): 2.2 min on 16 vCPUs (AMD EPYC).", "Together these used 2.8 vCPU-hours."]}}